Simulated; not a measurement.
{"formula": "Li3AuHg2In3", "space_group": "P-62m", "property": "orbital make-up of the electronic states", "method": {"name": "r²SCAN, with Löwdin's projections of the states", "program": "our DFT code", "known_error": "In our tests on 61 crystals, our DFT code and VASP agreed within 0.05 eV on a centre and 1 point on a share nine times in ten, but another choice of orbitals often changes a share by 10 to 60% of itself, and typically moves a centre by 0.1 eV, or by 0.3 for an early metal's d and 0.7 for a metal's p."}, "notes": ["Our DFT code projects the states on free atoms' orbitals, made orthogonal by Löwdin's method, and our own script averages over energy, so counts and shares are approximate.", "A shell's centre is the mean energy of the middle 80% of its filled states, over all its element's atoms, and its marks are the means around their 10% and 90% points. Its count includes its share of the bonds, so a formally empty shell has one too.", "Energies are from the Fermi level, and states are counted down to −12 eV, or −17 for Hg 5d, In 5s and In 5p. A shell may have gaps between its marks, so its centre is a mean and needn't be a level. Weight in a distant band can pull a mark far out, and the centre too.", "Densities of states are of both spins, and are converged to about 5%, except beside narrow peaks and in dips. Those at the Fermi level are averaged over about 0.1 eV, so beside a steep edge they take in its tail.", "The rest of the states lies in shells that aren't named, such as most elements' outer s, or in no orbital, as between the atoms. Most metals' empty p shells aren't projected on, so their neighbours' counts and shares take in part of that weight.", "These states are calculated without spin–orbit coupling, which would split Au 5d, Hg 5d and In 5p."], "values": {"filled_shells": {"Au 5d": {"electrons_per_atom": 9.6, "centre_eV": -5.06, "lower_mark_eV": -6.1, "upper_mark_eV": -3.8}, "Hg 5d": {"electrons_per_atom": 9.9, "centre_eV": -7.8, "lower_mark_eV": -8.2, "upper_mark_eV": -7.3}, "In 5s": {"electrons_per_atom": 1.4, "centre_eV": -5.49, "lower_mark_eV": -8.6, "upper_mark_eV": -1.4}, "In 5p": {"electrons_per_atom": 2.6, "centre_eV": -2.88, "lower_mark_eV": -7.0, "upper_mark_eV": -0.5}}, "states_at_the_fermi_level_per_eV_per_atom": 0.37, "mean_states_per_eV_per_atom_in_ranges_from_the_fermi_level": {"−1.5 to 0 eV": 0.32, "−0.3 to 0 eV": 0.34, "0 to 0.3 eV": 0.29, "0 to 1.5 eV": 0.25}, "shares_at_the_fermi_level_percent": {"In 5p": 57, "In 5s": 8, "Au 5d": 3, "Hg 5d": 1, "the rest": 31}, "states_at_the_fermi_level_per_eV_per_atom_of_its_element": {"Au 5d": 0.094, "Hg 5d": 0.02, "In 5s": 0.084, "In 5p": 0.64}}, "structure": {"cell": {"a": 8.021, "c": 3.275}, "sites": [["Li", "3f", 0.3691, 0, 0], ["Au", "1a", 0, 0, 0], ["Hg", "2d", "1/3", "2/3", 0.5], ["In", "3g", 0.7107, 0, 0.5]], "relaxed_in": "r²SCAN", "starting_structure": "a calculated one from the Alexandria database"}, "ground_state": {"method": "r²SCAN", "program": "our DFT code", "energy_above_hull_meV_per_atom": 0, "magnetic_order": "none"}, "notes_on_the_results": {"notes": ["Within 1.5 eV of the Fermi level the density of states, per eV and atom and averaged over about 0.1 eV, is highest (0.39) at −0.05 eV. Within 1.5 eV of the Fermi level it is lowest (0.18) at +1.40 eV."]}, "run_times": {"this_property": ["Our DFT code, r²SCAN single point with density of states (9 atoms, 275 k-points, 2,000-point k-mesh for the density of states): 24 s on 16 vCPUs (Intel Xeon)."]}}